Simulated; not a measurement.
{"formula": "Li4Ir2GaSi", "space_group": "P-4m2", "property": "Mössbauer parameters", "of": {"nucleus": "193Ir"}, "method": {"name": "r²SCAN", "program": "dft", "known_error": "These runs use's own PAW data, which differ from the ground state's."}, "notes": ["Spin–orbit coupling is left out, which can move the gradients at and beside Ir. In our tests it moved some heavy elements' by next to nothing, and Bi's in Bi₂Se₃ by over half.", "Where the asymmetry is near 1, the signs and Vzz's axis say little."], "structure": {"cell": {"a": 4.137, "c": 5.888}, "sites": [["Li", "1a", 0, 0, 0], ["Li", "1c", 0.5, 0.5, 0.5], ["Li", "2g", 0, 0.5, 0.2508], ["Ir", "2g", 0, 0.5, 0.7309], ["Ga", "1b", 0.5, 0.5, 0], ["Si", "1d", 0, 0, 0.5]], "relaxed_in": "r²SCAN", "starting_structure": "a calculated one from the Open Quantum Materials Database"}, "values": {"sites": {"Ir": {"isomer_shift_mm_per_s": 0.89, "quadrupole_splitting_mm_per_s": 0.7, "Vzz_1e21_V_per_m2": 3.97, "asymmetry": 0.96, "Vzz_axis": "at right angles to c"}}}, "ground_state": {"method": "r²SCAN", "program": "dft", "energy_above_hull_meV_per_atom": 26, "magnetic_order": "none"}, "notes_on_the_results": {"notes": ["The parameters are for atoms at rest. Velocities are for the γ ray of 73 keV. The splitting has the sign of eQVzz, for the ground level's tabulated quadrupole moment Q of +751 mb (Stone, IAEA, INDC(NDS)-0833, 2021).", "At Ir, a coarser mesh of k-points changes the quadrupole splitting by 0.06 mm/s.", "By Löwdin's projections in the DFT code, Ir's d orbitals hold 8.38 electrons, and dxy + dx²−y² − (dxz + dyz)/2 − dz² is −0.07, with z along the axis of Vzz. These counts move charge from anions to cations, so they compare only between sites with like neighbours, and to about 0.03 electron. A positive imbalance makes Vzz more positive, but uneven p orbitals, which aren't counted, often outweigh it.", "The isomer shift is against Ir metal, from the density at the nucleus by a straight line that is fitted to the measured shifts of 7 sites. So few sites make the known error itself unsure, and five of them are complex ions, which we calculated in salts of our own choice."]}, "run_times": {"this_property": ["r²SCAN single point with electric field gradients (8 atoms, 3,920 k-points): 65 s on 4 vCPUs (Intel Xeon).", "r²SCAN single point with electric field gradients on a coarser k-mesh as a check (8 atoms, 1,792 k-points): 19 s on 4 vCPUs (Intel Xeon).", "r²SCAN single point (8 atoms, 864 k-points): 26 s on 4 vCPUs (Intel Xeon).", "Together these used 7.3 vCPU-minutes."]}}